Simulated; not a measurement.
{"formula": "BaPr2Ti3O10", "space_group": "Cmcm", "property": "band gap", "method": {"name": "HSE06, without phonons or spin–orbit coupling", "program": "our DFT code", "known_error": "In our tests on 25 oxides of early transition metals to which it gave 2 to 4 eV, HSE06 missed the measured gap, mostly an edge of absorption, by 0.4 eV on average, and was usually too wide."}, "notes": ["Real 4f levels can lie within the gap, and absorb light below it.", "Coordinates of k are in the reciprocal axes of the conventional cell.", "The remaining notes are on the crystal's structure and ground state.", "Pr is calculated as trivalent, with its 4f electrons held in the core, so their moment and levels are left out. Its PAW file is pslibrary's, regenerated with an added f projector that was set by agreement with VASP.", "Pr's filled 4f level can really lie above the anions' bands, and narrow the gap greatly. Pr₂O₃'s measured optical gap is 3.9 eV (quoted by Boust et al., arXiv:2110.00400), while in our test HSE06 gave 5.3 with Pr's 4f shell frozen."], "values": {"band_gap_eV": 3.52, "gap_type": "indirect", "valence_top_at": "zone-boundary point k = (0.5, 0.5, 0)", "conduction_bottom_at": "Γ", "least_direct_gap_eV": 3.68, "least_direct_gap_at": "zone-boundary point k = (0, 1, 0)"}, "structure": {"cell": {"a": 3.906, "b": 28.292, "c": 7.654}, "sites": [["Ba", "4c", 0, 0.2583, 0.25], ["Pr", "4c", 0, 0.4271, 0.25], ["Pr", "4c", 0, 0.5799, 0.25], ["Ti", "4a", 0, 0, 0], ["Ti", "8f", 0, 0.1468, 0.505], ["O", "4b", 0, 0.5, 0], ["O", "4c", 0, 0.1456, 0.25], ["O", "4c", 0, 0.8759, 0.25], ["O", "4c", 0, 0.9852, 0.25], ["O", "8f", 0, 0.0668, 0.0459], ["O", "8f", 0, 0.2077, 0.5443], ["O", "8f", 0, 0.3679, 0.0072]], "relaxed_in": "r²SCAN", "starting_structure": "a calculated one from the Materials Project"}, "ground_state": {"method": "r²SCAN", "program": "our DFT code", "energy_above_hull_meV_per_atom": 4, "band_gap_eV": 2.43, "magnetic_order_without_4f_moments": "none"}, "run_times": {"this_property": ["Our DFT code, HSE06 single point with band energies (32 atoms, 36 k-points, bands at 5 k-points): 6.6 min on 16 vCPUs (AMD EPYC)."]}}